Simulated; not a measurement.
{"formula": "ZrCuGe", "space_group": "Pnma", "property": "optical response and colour of a metal", "method": {"name": "r²SCAN", "program": "dft", "known_error": "In our tests on 21 metals, its reflectance near 633 nm missed the measured one by 4 percentage points in the median, but by 19 to 28 in copper, TiN and AuAl₂, and in an earlier test by 38 in VN."}, "notes": ["The spectrum is that of independent particles, without local fields or spin–orbit coupling. The free electrons' damping isn't calculated, but taken as 0.1 eV. The transitions between bands are smeared by 0.1 eV, and their lifetimes, which would smooth peaks and dips, are left out.", "A reflectance is a flat surface's at normal incidence, and the colour is that of its mirror reflection in daylight. They and ε are means over polarisations. The film is free-standing and has that mean ε, and the sunlight is AM1.5G. The sphere is far smaller than the wavelength, and a value for a range is a mean over photon energy.", "r²SCAN puts the filled d bands of Cu too high, so any transitions from them begin too low, in a true metal by some tenths of an eV.", "The lowest plasmon is taken as the first energy at which ε₁ rises through zero with an ε₂ under 2, or under 5 if that zero is sharp. The strongest peak of energy loss can lie far higher. Over 8 eV ε₁ often grazes zero, so the plasmon can be many eV wide, and another zero could have counted. Its energy hasn't been tested against measurement."], "values": {"unscreened_plasma_energy_of_free_electrons_eV": 3.14, "least_unscreened_plasma_energy_over_polarisations_eV": 2.69, "polarisation_of_plasmon_and_onset": "along a", "lowest_plasmon_eV": 17.35, "interband_onset_eV": null, "reflectance_percent": {"450 nm": 46, "550 nm": 48, "633 nm": 50, "650 nm": 49}, "permittivity_at_633_nm": {"ε1": 7.2, "ε2": 20}, "interband_ε2": {"0.5 eV": 37, "0.75 eV": 34, "1 eV": 25, "1.25 eV": 20, "1.5 eV": 19, "2 eV": 20, "3 eV": 15, "5 eV": 12}, "colour_CIELAB": {"L*": 75, "a*": 0, "b*": 3, "C*": 3}, "sunlight_absorbed_by_an_opaque_piece_percent": 49, "daylight_through_a_10_nm_film_percent": 24, "width_of_hyperbolic_range_eV": 0.0, "absorption_of_a_small_sphere_in_water_um2_per_um3": {"400 to 700 nm": 13, "700 to 1350 nm": 5.5}, "mean_interband_ε2_from_800_to_2500_nm": 26}, "structure": {"cell": {"a": 6.56, "b": 4, "c": 7.367}, "sites": [["Zr", "4c", 0.0086, 0.25, 0.1973], ["Cu", "4c", 0.1734, 0.25, 0.5783], ["Ge", "4c", 0.2784, 0.25, 0.9013]], "relaxed_in": "r²SCAN", "starting_structure": "a calculated one from the Materials Project"}, "ground_state": {"method": "r²SCAN", "program": "dft", "energy_above_hull_meV_per_atom": 5, "magnetic_order": "none"}, "notes_on_the_results": {"notes": ["The free electrons' plasma energy is 3.14 eV (3.7 along a, 2.7 along b and 2.9 along c). The plasmon is given for light polarised along a, where the crystal conducts best. That polarisation's ε₁ first rises through zero at 0.72 eV, but with an ε₂ of 26 that is too damped to count as a plasmon. The lowest zero that is sharp, or has little loss, is the plasmon at 17.35 eV.", "For light polarised along a, the ε₂ of the transitions between bands is already over 1 at 0.3 eV, the lowest energy that is looked at, so no onset is given. A clear window, in which it stays under 1 just above the plasmon, is looked for only where the plasmon lies under 5 eV.", "At 633 nm, depending on the polarisation, it reflects 52% along a, 45% along b and 51% along c, a contrast of 7 points.", "The absorption of a small sphere of it in water has no strong, clear peak between 0.5 and 5 eV, but rises to 41 μm² per μm³ by 5 eV. The sphere's plasmon needs ε₁ near −3.5 and a small ε₂.", "From 4.84 eV to 5.12 eV, ε₁ is negative for one polarisation and positive for another, and that is the widest of several such stretches. But to count as hyperbolic it has to be larger in size than ε₂ in both, and no such range is 0.05 eV wide. Within that stretch it comes nearest at 4.92 eV, where ε is 0.97 + 12i along a, 0.25 + 12i along b and −0.97 + 13i along c.", "The remaining notes are on the crystal's structure and ground state.", "The crystal lies 5 meV per atom above another structure of this formula, one built by analogy with a form of HfCuGe, in space group I4/mmm."]}, "run_times": {"this_property": ["r²SCAN single point with independent-particle optics (12 atoms, 320 k-points, 79 empty bands): 39 min on 4 vCPUs (AMD EPYC)."]}}